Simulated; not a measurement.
{"formula": "La2HfN2S2", "space_group": "I4/mmm", "property": "infrared spectrum", "method": {"name": "r²SCAN, from the harmonic vibrations at Γ and the Born charges", "program": "dft", "known_error": "In our tests of r²SCAN on 200 measured infrared and Raman lines of 41 crystals, half of the frequencies were within 1.6% and nine in ten within 7%, soft ones worst, but no intensity was compared with a measurement."}, "notes": ["By symmetry, the optical modes are 2A1g + 2Eg, seen in Raman spectra alone; 3A2u + 4Eu, seen in infrared spectra alone; and B2u, seen in neither.", "Only a few kinds of bond are examined in naming a mode's motion, so it may also stretch others.", "The lines are at their harmonic, transverse frequencies. Stability away from Γ wasn't calculated. Intensities are areas, averaged over directions and for a mole of the formula as it's written. A relative one has the largest as 100, and is null where symmetry forbids the line. Brackets give the direction of the field that is absorbed. Only the main shares of the kinetic energy are given.", "The values leave out spin–orbit coupling.", "The remaining notes are on the crystal's structure and ground state.", "The gap in r²SCAN is typically 20 to 30% too narrow, by our tests.", "With spin–orbit coupling a gap in r²SCAN is usually too narrow, so it needn't be nearer the real one than the gap without."], "caution": "Some of these results are doubtful; see the notes after them.", "values": {"infrared_active_lines": 7, "strongest_line_cm-1": 47, "its_intensity_km_per_mol": 4975, "total_intensity_km_per_mol": 11879, "highest_polar_longitudinal_frequency_cm-1": 663, "lines": [{"frequency_cm-1": 40, "symmetry": "B2u", "relative_intensity": null, "raman_active": false, "kinetic_energy": "N 100%"}, {"frequency_cm-1": 47, "symmetry": "Eu (⊥ c)", "relative_intensity": 100, "raman_active": false, "kinetic_energy": "N 89%"}, {"frequency_cm-1": 88, "symmetry": "Eg", "relative_intensity": null, "raman_active": true, "kinetic_energy": "La 98%"}, {"frequency_cm-1": 114, "symmetry": "A2u (∥ c)", "relative_intensity": 8, "raman_active": false, "kinetic_energy": "La 49%, Hf 40%"}, {"frequency_cm-1": 140, "symmetry": "Eu (⊥ c)", "relative_intensity": 28, "raman_active": false, "kinetic_energy": "Hf 53%, S 38%"}, {"frequency_cm-1": 154, "symmetry": "Eu (⊥ c)", "relative_intensity": 3, "raman_active": false, "kinetic_energy": "S 49%, La 33%"}, {"frequency_cm-1": 168, "symmetry": "A1g", "relative_intensity": null, "raman_active": true, "kinetic_energy": "La 100%"}, {"frequency_cm-1": 185, "symmetry": "Eg", "relative_intensity": null, "raman_active": true, "kinetic_energy": "S 98%"}, {"frequency_cm-1": 188, "symmetry": "A2u (∥ c)", "relative_intensity": 37, "raman_active": false, "kinetic_energy": "S 49%, Hf 28%, N 23%"}, {"frequency_cm-1": 329, "symmetry": "A1g", "relative_intensity": null, "raman_active": true, "kinetic_energy": "S 100%"}, {"frequency_cm-1": 382, "symmetry": "A2u (∥ c)", "relative_intensity": 3, "raman_active": false, "kinetic_energy": "N 66%, S 33%"}, {"frequency_cm-1": 578, "symmetry": "Eu (⊥ c)", "relative_intensity": 60, "raman_active": false, "kinetic_energy": "N 99%", "motion": "stretches Hf–N"}]}, "structure": {"cell": {"a": 4.246, "c": 14.727}, "sites": [["La", "4e", 0, 0, 0.381], ["Hf", "2a", 0, 0, 0], ["N", "4c", 0, 0.5, 0], ["S", "4e", 0, 0, 0.1766]], "relaxed_in": "r²SCAN", "starting_structure": "a calculated one from the Alexandria database"}, "ground_state": {"method": "r²SCAN", "program": "dft", "energy_above_hull_meV_per_atom": 12, "magnetic_order": "none"}, "notes_on_the_results": {"notes": ["The Born charges, as means over directions and each element's atoms, are 4.17 for La, 6.17 for Hf, −4.47 for N and −2.79 for S. A line's dipole needn't follow from the mean Born charges, since their principal values run from 4.64 to 6.94 for Hf, from −6.19 to −3.05 for N and from −3.50 to −2.44 for S.", "The polar mode at 47 cm⁻¹ is so soft that a small error in the forces would move it far."]}, "run_times": {"this_property": ["r²SCAN DFPT Γ-point phonons, permittivity and Born charges with their ground state (7 atoms, 200 k-points, 600-point k-mesh for the density and further k-points of its own for the field's response): 35 s on 16 vCPUs (AMD EPYC).", "r²SCAN DFPT Γ-point phonons with their ground state (7 atoms, 800 k-points): 48 s on 16 vCPUs (AMD EPYC).", "Together these used 22 vCPU-minutes."]}}